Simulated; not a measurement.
{"formula": "Zr2Ni", "space_group": "I4/mcm", "property": "sound speeds, the Debye temperature, and rough estimates of the thermal conductivity", "method": {"name": "Christoffel's equation for sound, starting from the crystal as relaxed in BLYP", "program": "dft", "run_in": "BLYP", "by_quantity": ["Debye temperature, longitudinal speed of sound, transverse speed of sound: BLYP, from the elastic constants"], "in_general": "The elastic constants, from strained cells in the ground state's own method, give the speeds and the Debye temperature. Cahill's model gives the conductivity of a glass, and Slack's formula a rough one for the crystal, with no scattering calculated and the anharmonicity guessed from Poisson's ratio. In our test on 51 measured crystals, with r²SCAN's elastic constants, Slack's was typically off by a factor of 2.6, either way. The ground state's own program gives the stresses. Our own scripts fit the elastic constants to them, and apply the published formulas."}, "values": {"longitudinal_sound_speed_of_a_polycrystal_in_km/s": 4.29, "shear_sound_speed_of_a_polycrystal_in_km/s": 1.36, "Debye_mean_of_the_sound_speeds_in_km/s": 1.5, "highest_sound_speed_in_any_direction_in_km/s": 4.6, "lowest_sound_speed_in_any_direction_in_km/s": 0.61, "acoustic_impedance_of_a_polycrystal_in_MRayl": 29.9, "Debye_temperature_from_the_elastic_constants_in_K": 167, "least_lattice_thermal_conductivity_at_300_K_by_Cahill's_model_in_W/(m_K)": 0.51, "lattice_thermal_conductivity_at_300_K_by_Slack's_formula_in_W/(m_K)": null}, "structure": {"cell": {"a": 6.563, "c": 5.338}, "sites": [["Zr", "8h", 0.1634, 0.6634, 0], ["Ni", "4a", 0, 0, 0.25]], "relaxed_in": "BLYP", "starting_structure": "a measured one from the Crystallography Open Database"}, "notes_on_the_results": {"notes": ["Sound, from the elastic constants by the DFT code's BLYP: in a polycrystal 4.29 km/s lengthwise and 1.36 in shear, from a bulk modulus of 111 GPa, a shear modulus of 12.9 GPa and a density of 6.97 g/cm³. Its acoustic impedance is 29.9 MRayl.", "The three waves' speeds in km/s are 4.60, 1.62 and 0.61 along a; 4.45, 1.62 and 1.62 along c. Over all directions they range from 0.61 to 4.60.", "Debye temperature: 167 K, from a mean speed of 1.50 km/s, which is over the single crystal's directions and weights the slowest waves most.", "Cahill's model gives 0.51 W/(m K) at 300 K for the conductivity that its lattice would have as a glass, which is roughly the least that it could have.", "In BLYP it is a metal, whose electrons carry and scatter heat, so Slack's estimate is left out."]}, "run_times": {"this_calculation": ["BLYP relaxation in a fixed cell for the elastic constants, 4 runs (6 atoms, 13×13×13 k-mesh): from 29 s (4 steps) to 55 s (5 steps) on 16 vCPUs, summing to 2.5 min."]}}